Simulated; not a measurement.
{"formula": "C8H10N2O2", "space_group": "P2_1", "property": "effective masses", "method": {"name": "r²SCAN+rVV10 without spin–orbit coupling or phonons, as the bare bands' conductivity masses, averaged over each edge's carriers at 300 K", "program": "The DFT code and BoltzTraP2 26.3.1"}, "notes": ["A carrier's mass is the harmonic mean over directions.", "The distance to the next band is the least at one k-point, among the states within 0.1 eV of the edge.", "A density-of-states mass gives the effective density of states at 300 K, and can lie under the conductivity mass where a band isn't parabolic.", "Values are capped at 50 mₑ. A heavier mass is only rough, and the interpolation's noise can make it far too light.", "Coordinates of k are in the reciprocal axes of the conventional cell.", "The remaining notes are on the crystal's structure and ground state.", "In a crystal of molecules, the gap in r²SCAN+rVV10 was typically 35 to 45% narrower than by G₀W₀ in our tests."], "caution": "Some of these results are doubtful; see the notes after them.", "values": {"electron_mass_mₑ": 7.6, "electron_masses_by_direction_mₑ": {"along a": 3.0, "along b": 18, "normal to the ab plane": "over 50"}, "electron_density_of_states_mass_mₑ": 15, "effective_density_of_conduction_states_at_300_K_per_cm3": 1.5e+21, "conduction_bottom_at": "zone-boundary point k = (0.5, 0.5, 0)", "distance_to_the_next_conduction_band_eV": 0.0, "hole_mass_mₑ": 6.1, "hole_masses_by_direction_mₑ": {"along b": 3.4, "along a": 5.2, "normal to the ab plane": "over 50"}, "hole_density_of_states_mass_mₑ": 5.5, "effective_density_of_valence_states_at_300_K_per_cm3": 3.2e+20, "valence_top_at": "zone-boundary point k = (0, 0, 0.5)", "distance_to_the_next_valence_band_eV": 0.01}, "structure": {"cell": {"a": 6.312, "b": 3.968, "c": 15.626, "beta": 98.78}, "sites": [["C", "2a", 0.0019, 0, 0.3537], ["C", "2a", 0.0677, 0.0495, 0.2734], ["C", "2a", 0.1304, 0.1199, 0.4279], ["C", "2a", 0.2271, 0.2375, 0.7993], ["C", "2a", 0.2561, 0.2261, 0.2673], ["C", "2a", 0.2976, 0.0597, 0.884], ["C", "2a", 0.3187, 0.2929, 0.4227], ["C", "2a", 0.38, 0.3464, 0.3419], ["H", "2a", 0.033, 0.2224, 0.9389], ["H", "2a", 0.081, 0.075, 0.4904], ["H", "2a", 0.145, 0.3672, 0.6404], ["H", "2a", 0.1931, 0.041, 0.7498], ["H", "2a", 0.3004, 0.6897, 0.0086], ["H", "2a", 0.3027, 0.2697, 0.2043], ["H", "2a", 0.3289, 0.0353, 0.0646], ["H", "2a", 0.3615, 0.3911, 0.7846], ["H", "2a", 0.4154, 0.3893, 0.4808], ["H", "2a", 0.4748, 0.9865, 0.6632], ["O", "2a", 0.0432, 0.4371, 0.8031], ["O", "2a", 0.463, 0.8866, 0.8917], ["N", "2a", 0.1753, 0.0905, 0.9458], ["N", "2a", 0.2205, 0.9009, 0.0228]], "relaxed_in": "r²SCAN+rVV10", "starting_structure": "a measured one from the Crystallography Open Database"}, "ground_state": {"method": "r²SCAN+rVV10", "program": "dft", "energy_above_hull_meV_per_atom": 231, "magnetic_order": "none"}, "notes_on_the_results": {"notes": ["Electrons, whose edge lies at the zone-boundary point k = (0.5, 0.5, 0): 2.99 mₑ along a, 17.6 along b and 190 normal to the ab plane, with a harmonic mean of 7.56. Their density-of-states mass, with all bands and valleys, is 15.1 mₑ. Two bands meet at the edge, to within 5 meV.", "Holes, whose edge lies at the zone-boundary point k = (0, 0, 0.5): 3.39 mₑ along b, 5.21 along a and 550 normal to the ab plane, with a harmonic mean of 6.14. Their density-of-states mass, with all bands and valleys, is 5.51 mₑ. At the edge's own wavevector, the next band lies 0.03 eV lower. Among the states within 0.1 eV of the edge, that vertical distance falls to about 0.01 eV.", "HSE06 puts the conduction bottom at zone-boundary point k = (0, 0, 0.5), so the electrons' masses may differ from these."], "on_the_method": {"known_error": "We have no test on crystals of molecules or on bands as narrow as its electrons' and holes', whose masses depend strongly on the functional, and whose real carriers often hop as small polarons."}}, "run_times": {"this_property": ["r²SCAN+rVV10 single point with band energies, 6 runs (44 atoms, 24 k-points): from 6 s (bands at 1 k-point) to 49 s (bands at 320 k-points) on 16 vCPUs, summing to 3.1 min.", "BoltzTraP2, band interpolation and Boltzmann transport (44 atoms, 7 bands, 524 irreducible k-points): 6 s on 4 vCPUs (AMD EPYC).", "Together these used 50 vCPU-minutes."]}}